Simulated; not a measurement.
{"series": "Rh(CO)2*, on the clean faces of conductors", "what_changes": "the face", "about": "These values are gathered from the members' own records, and the series may have further members that aren't given here. A pair of members is compared in the methods that have both. The methods disagree on it if two put it in opposite orders, each by more than any stated margin, and it's otherwise too close to tell if one is within that margin. Signs are counted likewise. A percentage is null where the mean size is within the margin. Agreement between methods doesn't show that they're right.", "quantities": [{"quantity": "the energy of Rh(solid) + 2 CH4(g) + 2 H2O(g) → Rh(CO)2* + 6 H2(g), in eV", "methods_and_checks": ["Plane-wave PAW DFT. rev-vdW-DF2 made the structures and vibrations, from starts that learned potentials proposed, and r²SCAN+rVV10, optB88-vdW and RPBE are single points on those structures. optB88-vdW is close kin to rev-vdW-DF2, so their agreement shows little, and RPBE has no dispersion, so it binds large fragments too weakly. A star marks what is adsorbed. Each fragment is alone in its cell on a clean face, where a film that grows is crowded and rough. Energies are electronic, with no zero-point energy unless they say so. Against 9 binding energies of H, O and small molecules on Ru, Rh and Ir, derived from measurements, the mean absolute error was 0.33 eV (29% of the mean size) in rev-vdW-DF2, 0.49 (43%) in r²SCAN+rVV10, 0.33 (29%) in optB88-vdW and 0.29 (25%) in RPBE. In rev-vdW-DF2, all of them were too strong. RPBE's error is mostly that of NH₃ and two alkanes, which it binds too weakly or not at all. In rev-vdW-DF2, 7 differences between them of over 0.2 eV (0.61 on average) were 25% off, and 100% had the right sign. So rev-vdW-DF2 missed our pass mark (0.2 eV and 25%, with differences under 50% off and 85% right in sign). Trends between faces are barely tested. No measured case had a halogen, a precursor or a large ligand, or was on Mo or a compound. In all 26 whole reactions that were checked against tabulated enthalpies (of metal halides, carbonyls and RuO₄), all four methods put the way from the gaseous precursor to the film too far uphill, by a mean 1.6 to 1.9 eV a molecule (47% to 57% of the mean size). Their spread doesn't show this error, and how it's shared among the steps is unknown."], "members": [{"member": "MnP-type RhSi(011)", "rev-vdW-DF2": 2.24, "r²SCAN+rVV10": 2.63, "optB88-vdW": 2.06, "RPBE": 2.8}, {"member": "Rh(100)", "rev-vdW-DF2": 2.07, "r²SCAN+rVV10": 2.31, "optB88-vdW": 1.88, "RPBE": 2.74}, {"member": "Rh(111)", "note": "It has a ligand that touches its Rh only by another atom than the usual C, which is 2.59 Å away.", "rev-vdW-DF2": 2.54, "r²SCAN+rVV10": 2.74, "optB88-vdW": 2.41, "RPBE": 3.38}, {"member": "Rh(211)", "rev-vdW-DF2": 1.72, "r²SCAN+rVV10": 1.94, "optB88-vdW": 1.61, "RPBE": 2.5}, {"member": "RhAl(110)", "rev-vdW-DF2": 2.24, "r²SCAN+rVV10": 2.59, "optB88-vdW": 2.07, "RPBE": 2.83}], "agreement": {"margin": 0.05, "all methods but RPBE": {"on_each_member's_sign": {"agree": 5, "disagree": 0}, "on_each_pair's_order": {"agree": 9, "disagree": 0, "too_close_to_tell": 1}}, "all methods": {"on_each_member's_sign": {"agree": 5, "disagree": 0}, "on_each_pair's_order": {"agree": 9, "disagree": 0, "too_close_to_tell": 1}}, "r²SCAN+rVV10 against rev-vdW-DF2": {"on_each_member's_sign": {"agree": 5, "disagree": 0}, "on_each_pair's_order": {"agree": 9, "disagree": 0, "too_close_to_tell": 1}, "mean_difference": 0.28, "mean_absolute_difference_as_percent_of_the_mean_size": 13.0, "mean_absolute_difference_in_changes_between_members_as_percent_of_their_mean_size": 28.2}, "optB88-vdW against rev-vdW-DF2": {"on_each_member's_sign": {"agree": 5, "disagree": 0}, "on_each_pair's_order": {"agree": 9, "disagree": 0, "too_close_to_tell": 1}, "mean_difference": -0.156, "mean_absolute_difference_as_percent_of_the_mean_size": 7.2, "mean_absolute_difference_in_changes_between_members_as_percent_of_their_mean_size": 11.6}, "RPBE against rev-vdW-DF2": {"on_each_member's_sign": {"agree": 5, "disagree": 0}, "on_each_pair's_order": {"agree": 9, "disagree": 0, "too_close_to_tell": 1}, "mean_difference": 0.688, "mean_absolute_difference_as_percent_of_the_mean_size": 31.8, "mean_absolute_difference_in_changes_between_members_as_percent_of_their_mean_size": 41.4}}}]}